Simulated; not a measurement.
{"material": "amorphous SiO₂/largely crystalline HfO₂ with an oxide layer of 50% Ca and 50% Ga", "family": "dipole layers between amorphous silica and largely crystalline hafnia", "design": {"dopant": "Ca", "codopant": "Ga", "share": 50}, "added_cations_1e14_per_cm2": {"Ca": 3.63, "Ga": 3.63}, "method": "Learned potentials made this structure. NEP89 quenched the two films, and PET-MAD relaxed them, and then, with every mass set to 25 u, melted the middle of the stack at 5000 K, held it at 3200 K for 4.5 ps, cooled it to 1400 K in 9 ps and then to 100 K, and relaxed it. r²SCAN at 500 eV (PAW, Γ point, dipole correction) then relaxed it for up to 12 steps, towards 0.12 eV/Å. Atoms tagged 0 stayed where the potentials put them, and those tagged 2 moved as one body. The undoped stacks' and crystalline oxides' values were calculated beforehand in the DFT code, with the same PAW files. A threshold shift is the vacuum step of a blank, which is the same stack with a layer of HfO₂, less this stack's.", "check_against_measurements": "This method missed its check: for six elements, differences between mean shifts were 0.32 V off, where 0.25 was allowed and predicting no change gives 0.44. That supports a large change's direction, and not its size. The other quantities are unchecked. No measured shift was compared for Ca. No measured shift was compared for Ga.", "limits": "There is no silicon channel, gate metal or fixed charge, and the layer was put at the interface by hand. The potentials have no explicit long-range electrostatics. PET-MAD's energies favour large dipoles more than r²SCAN's do, so it probably exaggerates differences between layers. The slab's free faces can set its gap. The melt's height is fixed by an assumed volume for each oxide, which the added thickness mostly repeats.", "note": "This is one small glass. Its step scatters from glass to glass by 0.6 to 1.2 V, depending on the layer, so only the mean of many is a prediction. A state's shares are as the DFT code divides it among the atoms, and another division would give other shares.", "zero_of_the_shifts": "The blank only adds HfO₂ to HfO₂, which should shift nothing, yet its vacuum step lies 0.26 ± 0.05 V from that of the stack with no layer, for an unknown cause. So the zero of these shifts is unsure by about that much, and those from the blank were mostly more negative than the measured ones.", "threshold_shift_of_all_cells_V": {"mean": -0.454, "standard_error": 0.081, "cells": 127, "mean_from_the_stack_with_no_layer": -0.193}, "r2SCAN": {"vacuum_step_hafnia_less_silica_eV": 0.242, "slab_gap_eV": 4.054, "highest_filled_state_shares": {"Si": 0.0, "O": 0.95, "Hf": 0.05, "Ca": 0.0, "Ga": 0.0}, "lowest_empty_state_shares": {"Si": 0.23, "O": 0.67, "Hf": 0.01, "Ca": 0.04, "Ga": 0.04}, "threshold_shift_V": -2.083, "largest_force_left_eV_per_angstrom": 0.282, "dopants": {"Ca": {"effective_coordination_number": 4.48, "oxygen_bond_angstrom": 2.305, "share_of_its_oxygens_on_Si": 0.65, "share_of_its_oxygens_on_Hf": 0.41}, "Ga": {"effective_coordination_number": 3.81, "oxygen_bond_angstrom": 1.843, "share_of_its_oxygens_on_Si": 0.53, "share_of_its_oxygens_on_Hf": 0.53}}, "Si_O_Si_bridges": 42, "oxygens_on_one_Si": 12, "O_O_bonds": 0}, "structure_from_the_learned_potentials": {"cell_angstrom": [10.5, 10.5, 28.0], "elements": "Si O O O O Si Si O O O Si O Si O O Si Si O Si Si O O O O O O O Si O O Si O O O O O O O Si O Si Si O O Si O Si O O O O Si O O O O Si O O O Si O O Si O O Si O O Si Si Si O O O O Hf O O Hf Hf O O O O O Hf O O O O O Hf O O O Hf O O O O O O Hf O O Hf Hf Hf O O O O O Hf O O Hf Hf Hf O O Hf O O Hf O O O O Hf Hf O O Hf O Hf O Hf Hf O Hf Hf O O Ca Ca Ca Ga O Ga O Ga O O O O O Ca O Ga O", "tags": "111110100100100011010101010011010011110010011010100100100001111001011011112111211211121112121122212211112122121221111112222221212122112222122222111111111111111111", "positions_angstrom": [[6.806, 5.388, 12.601], [9.295, 8.4, 13.545], [1.05, 9.34, 12.37], [6.881, 1.476, 13.438], [8.433, 5.149, 12.842], [1.683, 9.349, 5.876], [9.163, 6.929, 9.607], [3.358, 4.165, 8.472], [4.925, 0.256, 5.634], [8.51, 8.234, 10.19], [9.61, 0.079, 6.06], [5.833, 0.377, 8.1], [3.428, 1.13, 11.216], [0.012, 7.313, 8.752], [5.95, 8.423, 5.304], [5.747, 9.278, 8.37], [7.532, 2.991, 9.749], [2.616, 5.647, 13.272], [7.364, 8.308, 6.148], [6.139, 2.229, 12.179], [2.105, 6.207, 7.719], [0.223, 4.031, 12.514], [8.967, 1.576, 5.882], [6.359, 3.784, 12.57], [4.511, 8.769, 7.425], [5.578, 8.862, 9.916], [7.072, 8.589, 7.732], [4.584, 9.181, 5.831], [8.737, 3.6, 10.631], [1.889, 1.247, 11.71], [1.116, 0.447, 8.181], [4.576, 1.781, 12.212], [8.209, 4.13, 6.572], [3.106, 8.949, 5.153], [0.882, 7.491, 14.512], [3.75, 7.406, 11.528], [6.27, 4.002, 9.434], [5.61, 8.86, 12.622], [8.014, 2.541, 6.804], [8.266, 6.064, 8.473], [0.321, 8.842, 13.777], [0.682, 6.831, 7.348], [0.907, 7.991, 6.269], [9.673, 0.475, 11.475], [4.665, 8.733, 11.314], [1.533, 2.036, 8.166], [0.398, 3.452, 14.086], [8.243, 2.182, 8.376], [2.039, 5.639, 10.505], [2.145, 10.183, 7.188], [6.48, 2.259, 6.397], [0.725, 0.115, 11.383], [10.131, 0.107, 7.618], [10.202, 5.732, 6.692], [4.286, 4.772, 11.34], [7.892, 6.78, 5.979], [8.597, 5.654, 6.923], [3.987, 2.076, 7.206], [8.492, 9.428, 5.741], [9.762, 5.922, 10.744], [3.134, 5.889, 11.789], [4.352, 6.112, 9.217], [6.855, 1.832, 10.734], [5.31, 1.259, 6.838], [0.48, 10.253, 5.182], [3.578, 1.881, 9.783], [3.064, 2.584, 8.404], [0.98, 10.372, 9.703], [6.508, 5.962, 11.089], [2.675, 5.5, 9.039], [5.352, 5.23, 10.156], [9.496, 4.647, 11.663], [0.384, 10.059, 14.877], [3.486, 2.752, 19.113], [1.758, 9.308, 21.033], [8.677, 5.53, 17.045], [7.069, 9.36, 17.205], [3.446, 5.492, 19.219], [8.757, 9.308, 21.032], [3.646, 9.445, 17.227], [1.822, 7.005, 18.629], [3.509, 8.982, 22.846], [1.776, 8.593, 17.199], [0.226, 4.635, 15.211], [1.797, 3.266, 17.262], [1.754, 1.336, 20.832], [10.446, 4.178, 17.358], [0.085, 5.454, 18.972], [5.267, 5.445, 17.294], [5.257, 4.057, 21.032], [6.946, 2.726, 18.833], [8.758, 4.06, 21.035], [5.31, 6.891, 18.716], [7.117, 7.976, 18.782], [3.507, 1.289, 22.786], [0.006, 6.541, 22.797], [3.509, 10.421, 21.315], [3.54, 7.986, 18.926], [7.008, 6.54, 22.791], [1.759, 4.06, 21.03], [10.457, 0.174, 19.187], [6.989, 0.197, 19.182], [3.469, 0.203, 18.897], [5.244, 1.533, 18.715], [0.01, 3.73, 22.845], [7.081, 5.447, 19.158], [5.257, 7.836, 22.422], [0.007, 10.423, 21.316], [6.971, 4.165, 17.403], [7.006, 3.73, 22.847], [10.467, 2.756, 18.967], [0.007, 8.984, 22.845], [8.755, 1.336, 20.835], [2.186, 5.88, 16.825], [3.531, 4.241, 17.678], [8.907, 8.18, 16.913], [1.671, 2.484, 14.37], [8.716, 1.576, 18.696], [8.792, 6.834, 18.639], [8.757, 7.836, 22.423], [8.759, 6.588, 20.838], [3.509, 6.54, 22.794], [5.257, 2.585, 22.421], [5.255, 1.335, 20.836], [0.007, 1.29, 22.788], [1.692, 1.73, 18.743], [7.006, 8.981, 22.846], [3.726, 10.05, 11.13], [5.255, 6.583, 20.838], [8.806, 3.027, 17.164], [8.758, 2.585, 22.421], [1.757, 7.837, 22.426], [6.34, 6.3, 13.81], [4.994, 2.919, 17.136], [0.008, 5.175, 21.323], [5.258, 9.307, 21.03], [3.508, 5.174, 21.321], [7.008, 1.289, 22.793], [10.445, 9.534, 17.45], [7.008, 5.172, 21.32], [1.756, 6.588, 20.841], [1.758, 2.585, 22.418], [7.009, 10.423, 21.319], [3.507, 3.731, 22.846], [8.684, 0.23, 17.174], [7.715, 9.754, 13.14], [8.75, 10.265, 9.611], [5.059, 1.588, 15.29], [1.632, 0.876, 15.272], [1.141, 0.741, 17.066], [5.462, 7.888, 14.339], [6.73, 8.998, 15.146], [2.388, 6.551, 14.965], [3.32, 0.21, 15.579], [5.51, 0.312, 17.081], [9.612, 2.435, 14.244], [6.74, 3.528, 15.425], [0.005, 7.996, 18.892], [9.188, 6.635, 14.982], [5.272, 8.282, 17.211], [7.932, 2.778, 14.427], [3.842, 7.64, 15.081]]}, "structure_after_r2SCAN": {"cell_angstrom": [10.5, 10.5, 28.0], "elements": "Si O O O O Si Si O O O Si O Si O O Si Si O Si Si O O O O O O O Si O O Si O O O O O O O Si O Si Si O O Si O Si O O O O Si O O O O Si O O O Si O O Si O O Si O O Si Si Si O O O O Hf O O Hf Hf O O O O O Hf O O O O O Hf O O O Hf O O O O O O Hf O O Hf Hf Hf O O O O O Hf O O Hf Hf Hf O O Hf O O Hf O O O O Hf Hf O O Hf O Hf O Hf Hf O Hf Hf O O Ca Ca Ca Ga O Ga O Ga O O O O O Ca O Ga O", "tags": "111110100100100011010101010011010011110010011010100100100001111001011011112111211211121112121122212211112122121221111112222221212122112222122222111111111111111111", "positions_angstrom": [[6.733, 5.322, 12.496], [9.241, 8.229, 13.163], [1.079, 9.18, 12.15], [6.851, 1.425, 13.381], [8.359, 5.132, 12.712], [1.683, 9.349, 5.876], [9.134, 6.984, 9.576], [3.358, 4.165, 8.472], [4.925, 0.256, 5.634], [8.477, 8.31, 10.096], [9.61, 0.079, 6.06], [5.833, 0.377, 8.1], [3.416, 1.09, 11.176], [0.012, 7.313, 8.752], [5.95, 8.423, 5.304], [5.747, 9.278, 8.37], [7.47, 2.979, 9.703], [2.739, 5.632, 13.208], [7.364, 8.308, 6.148], [6.165, 2.175, 12.121], [2.105, 6.207, 7.719], [0.202, 4.024, 12.245], [8.967, 1.576, 5.882], [6.287, 3.754, 12.29], [4.511, 8.769, 7.425], [5.596, 8.826, 9.877], [7.072, 8.589, 7.732], [4.584, 9.181, 5.831], [8.687, 3.636, 10.5], [1.876, 1.159, 11.676], [1.116, 0.447, 8.181], [4.578, 1.716, 12.172], [8.209, 4.13, 6.572], [3.106, 8.949, 5.153], [0.804, 7.341, 14.21], [3.769, 7.408, 11.475], [6.204, 3.957, 9.345], [5.655, 8.934, 12.465], [8.014, 2.541, 6.804], [8.266, 6.064, 8.473], [0.24, 8.668, 13.476], [0.682, 6.831, 7.348], [0.907, 7.991, 6.269], [9.691, 0.38, 11.389], [4.659, 8.736, 11.232], [1.533, 2.036, 8.166], [0.259, 3.287, 13.732], [8.243, 2.182, 8.376], [2.015, 5.692, 10.48], [2.145, 10.183, 7.188], [6.48, 2.259, 6.397], [0.738, 0.018, 11.287], [10.131, 0.107, 7.618], [10.202, 5.732, 6.692], [4.242, 4.75, 11.229], [7.892, 6.78, 5.979], [8.597, 5.654, 6.923], [3.987, 2.076, 7.206], [8.492, 9.428, 5.741], [9.716, 5.988, 10.708], [3.156, 5.899, 11.71], [4.337, 6.127, 9.156], [6.872, 1.76, 10.663], [5.31, 1.259, 6.838], [0.48, 10.253, 5.182], [3.573, 1.883, 9.773], [3.064, 2.584, 8.404], [1.036, 10.314, 9.649], [6.474, 5.956, 10.986], [2.675, 5.5, 9.039], [5.329, 5.212, 10.076], [9.417, 4.672, 11.536], [0.26, 9.91, 14.558], [3.406, 2.739, 18.58], [1.658, 9.272, 20.487], [8.55, 5.401, 16.653], [7.03, 9.332, 16.821], [3.356, 5.469, 18.692], [8.657, 9.272, 20.486], [3.623, 9.363, 16.644], [1.766, 6.998, 18.143], [3.409, 8.946, 22.3], [1.722, 8.557, 16.673], [-0.086, 4.419, 14.855], [1.654, 3.302, 16.83], [1.654, 1.3, 20.286], [10.27, 4.081, 16.928], [0.018, 5.441, 18.449], [5.151, 5.436, 16.753], [5.158, 4.02, 20.486], [6.858, 2.676, 18.263], [8.658, 4.024, 20.489], [5.252, 6.855, 18.217], [7.056, 7.942, 18.368], [3.407, 1.253, 22.24], [-0.094, 6.505, 22.25], [3.409, 10.385, 20.769], [3.498, 7.981, 18.376], [6.908, 6.504, 22.245], [1.659, 4.024, 20.484], [10.344, 0.133, 18.654], [6.904, 0.149, 18.629], [3.353, 0.2, 18.338], [5.11, 1.506, 18.171], [-0.09, 3.694, 22.299], [6.924, 5.423, 18.646], [5.157, 7.8, 21.876], [-0.093, 10.387, 20.77], [6.778, 4.168, 16.9], [6.906, 3.694, 22.301], [10.27, 2.701, 18.439], [-0.093, 8.948, 22.299], [8.655, 1.3, 20.289], [2.22, 5.884, 16.366], [3.422, 4.229, 17.149], [8.839, 8.089, 16.477], [1.596, 2.445, 14.044], [8.596, 1.47, 18.168], [8.737, 6.804, 18.166], [8.657, 7.8, 21.876], [8.659, 6.551, 20.292], [3.409, 6.504, 22.248], [5.157, 2.548, 21.875], [5.155, 1.299, 20.289], [-0.093, 1.254, 22.242], [1.604, 1.713, 18.229], [6.906, 8.945, 22.3], [3.703, 10.023, 10.997], [5.155, 6.547, 20.292], [8.676, 2.795, 16.464], [8.658, 2.549, 21.875], [1.657, 7.801, 21.879], [6.219, 6.282, 13.652], [4.89, 2.9, 16.587], [-0.092, 5.139, 20.776], [5.159, 9.27, 20.483], [3.408, 5.138, 20.774], [6.908, 1.253, 22.246], [10.389, 9.475, 16.924], [6.908, 5.136, 20.774], [1.656, 6.551, 20.295], [1.658, 2.549, 21.871], [6.909, 10.387, 20.772], [3.407, 3.695, 22.299], [8.621, 0.166, 16.615], [7.83, 9.811, 12.924], [8.675, 10.345, 9.551], [4.882, 1.576, 14.777], [1.514, 0.792, 14.817], [1.02, 0.751, 16.586], [5.482, 7.956, 14.111], [6.829, 8.993, 14.795], [2.436, 6.707, 14.691], [3.206, 0.182, 15.072], [5.402, 0.261, 16.557], [9.534, 2.204, 13.707], [6.765, 3.714, 14.92], [-0.044, 7.975, 18.401], [9.029, 6.515, 14.628], [5.284, 8.208, 16.7], [8.076, 2.569, 14.629], [3.769, 7.963, 14.745]]}, "run_times": ["melt and quench of 2 cells with the learned potential PET-MAD, 64 runs (162 atoms): 1,924 to 5,153 s each on 4 vCPUs (AMD EPYC, Intel Xeon).", "r²SCAN relaxation, 127 runs (162 atoms): 104 to 951 s each on 16 vCPUs (AMD EPYC, Intel Xeon).", "HSE06 single point, 4 runs (162 atoms): 453 to 1,264 s each on 16 vCPUs (AMD EPYC, Intel Xeon)."]}